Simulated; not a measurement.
{"material": "amorphous SiO₂/largely crystalline HfO₂ with an oxide layer of 75% Y and 25% Li", "family": "dipole layers between amorphous silica and largely crystalline hafnia", "design": {"dopant": "Li", "codopant": "Y", "share": 75}, "added_cations_1e14_per_cm2": {"Li": 1.81, "Y": 5.44}, "method": "Learned potentials made this structure. NEP89 quenched the two films, and PET-MAD relaxed them, and then, with every mass set to 25 u, melted the middle of the stack at 5000 K, held it at 3200 K for 4.5 ps, cooled it to 1400 K in 9 ps and then to 100 K, and relaxed it. r²SCAN at 500 eV (PAW, Γ point, dipole correction) then relaxed it for up to 12 steps, towards 0.12 eV/Å. Atoms tagged 0 stayed where the potentials put them, and those tagged 2 moved as one body. The undoped stacks' and crystalline oxides' values were calculated beforehand in the DFT code, with the same PAW files. A threshold shift is the vacuum step of a blank, which is the same stack with a layer of HfO₂, less this stack's.", "check_against_measurements": "This method missed its check: for six elements, differences between mean shifts were 0.32 V off, where 0.25 was allowed and predicting no change gives 0.44. That supports a large change's direction, and not its size. The other quantities are unchecked. No measured shift was compared for Li. Measured with Y alone, in other stacks: −0.14 V for 0.1 nm of its oxide, and −0.22 V for 0.7 nm (Zheng et al., IEEE Transactions on Electron Devices, 2022).", "limits": "There is no silicon channel, gate metal or fixed charge, and the layer was put at the interface by hand. The potentials have no explicit long-range electrostatics. PET-MAD's energies favour large dipoles more than r²SCAN's do, so it probably exaggerates differences between layers. The slab's free faces can set its gap. The melt's height is fixed by an assumed volume for each oxide, which the added thickness mostly repeats.", "note": "This is one small glass. Its step scatters from glass to glass by 0.6 to 1.2 V, depending on the layer, so only the mean of many is a prediction. A state's shares are as the DFT code divides it among the atoms, and another division would give other shares.", "zero_of_the_shifts": "The blank only adds HfO₂ to HfO₂, which should shift nothing, yet its vacuum step lies 0.26 ± 0.05 V from that of the stack with no layer, for an unknown cause. So the zero of these shifts is unsure by about that much, and those from the blank were mostly more negative than the measured ones.", "threshold_shift_of_all_cells_V": {"mean": -0.529, "standard_error": 0.073, "cells": 128, "mean_from_the_stack_with_no_layer": -0.265}, "r2SCAN": {"vacuum_step_hafnia_less_silica_eV": -0.631, "slab_gap_eV": 4.269, "highest_filled_state_shares": {"Si": 0.0, "O": 0.95, "Hf": 0.05, "Y": 0.0, "Li": 0.0}, "lowest_empty_state_shares": {"Si": 0.05, "O": 0.6, "Hf": 0.22, "Y": 0.12, "Li": 0.02}, "threshold_shift_V": -0.221, "largest_force_left_eV_per_angstrom": 0.109, "dopants": {"Li": {"effective_coordination_number": 3.54, "oxygen_bond_angstrom": 2.099, "share_of_its_oxygens_on_Si": 0.38, "share_of_its_oxygens_on_Hf": 0.62}, "Y": {"effective_coordination_number": 5.01, "oxygen_bond_angstrom": 2.255, "share_of_its_oxygens_on_Si": 0.57, "share_of_its_oxygens_on_Hf": 0.52}}, "Si_O_Si_bridges": 41, "oxygens_on_one_Si": 14, "O_O_bonds": 0}, "structure_from_the_learned_potentials": {"cell_angstrom": [10.5, 10.5, 29.0], "elements": "Si O Si O O O O O O Si O O O O Si Si O Si O Si O O O O Si O Si Si O O Si O O Si Si Si O O O Si O Si O O O Si Si Si Si O O O O O O O O O O O Si Si O O Si O O Si O O O O O O O Hf Hf O O Hf O O O Hf O O Hf O Hf O O Hf O Hf O O Hf Hf O O Hf O O Hf O O O O Hf Hf Hf O O O O O Hf O Hf O O O O O O O O Hf Hf O O O Hf Hf Hf O O O O O O Hf Hf O Y O Y O O Li O O Y Y Y Y O O O Li O O", "tags": "000101000011010100011110011110011111011001010010000110010001110111100011112121111121212121212111112212112121222211122122222112111221221212221222111111111111111111", "positions_angstrom": [[9.522, 5.212, 6.521], [1.116, 10.161, 7.731], [8.882, 2.516, 6.514], [6.837, 9.237, 17.844], [2.77, 6.05, 5.688], [0.423, 0.61, 14.293], [8.828, 3.955, 5.737], [6.67, 3.954, 9.087], [2.35, 8.626, 5.806], [1.227, 9.735, 6.142], [3.701, 7.879, 15.478], [10.383, 5.159, 12.371], [7.623, 1.512, 6.247], [4.245, 8.298, 10.101], [9.323, 7.994, 6.461], [3.364, 4.461, 9.327], [2.025, 3.406, 5.426], [4.542, 7.228, 8.972], [2.175, 1.933, 7.477], [1.969, 0.888, 13.881], [8.6, 1.043, 10.828], [0.162, 1.319, 9.253], [4.097, 10.049, 11.837], [5.944, 7.46, 8.153], [6.15, 8.318, 6.773], [2.866, 10.122, 14.33], [7.549, 7.552, 11.54], [9.537, 8.021, 9.516], [2.678, 0.505, 9.796], [8.635, 5.38, 7.888], [1.447, 2.0, 6.019], [7.217, 0.705, 13.142], [6.274, 2.13, 11.006], [7.845, 7.167, 14.263], [9.438, 5.525, 11.118], [2.588, 10.364, 11.298], [1.71, 0.561, 5.299], [4.259, 3.113, 9.597], [1.596, 9.123, 11.558], [3.375, 7.465, 6.257], [9.518, 6.581, 5.678], [7.553, 1.736, 11.958], [7.717, 8.217, 6.353], [4.385, 5.737, 9.564], [3.365, 7.484, 7.882], [2.111, 4.739, 6.402], [2.436, 8.808, 15.221], [8.258, 4.146, 8.864], [6.875, 0.624, 7.413], [3.033, 4.495, 7.698], [9.944, 7.774, 7.967], [8.182, 3.082, 12.636], [1.927, 1.094, 12.202], [5.924, 9.937, 6.865], [8.842, 2.826, 8.112], [9.934, 9.528, 9.962], [4.935, 7.755, 5.802], [0.576, 4.932, 6.901], [10.242, 9.147, 5.772], [10.24, 6.856, 10.471], [9.259, 0.455, 9.45], [5.788, 2.652, 9.555], [5.98, 1.523, 8.405], [7.991, 8.001, 10.039], [4.549, 8.488, 11.675], [9.24, 4.277, 10.138], [8.423, 7.967, 12.856], [1.67, 0.915, 8.629], [10.326, 1.927, 6.142], [8.086, 10.448, 8.258], [2.207, 4.434, 10.446], [3.739, 7.483, 12.615], [1.734, 9.011, 19.347], [8.842, 0.218, 16.103], [1.451, 4.723, 23.697], [1.39, 0.277, 18.151], [8.456, 6.168, 22.167], [0.227, 3.232, 14.209], [6.797, 6.197, 17.987], [10.344, 7.92, 19.535], [6.804, 1.31, 18.052], [9.944, 1.489, 17.961], [6.699, 2.333, 21.691], [10.047, 2.631, 19.604], [1.444, 2.28, 23.634], [7.896, 5.941, 11.501], [3.199, 3.576, 23.273], [1.36, 6.557, 20.077], [6.701, 3.582, 23.277], [1.248, 1.38, 19.897], [4.954, 9.974, 23.693], [4.939, 5.27, 18.02], [10.198, 7.575, 21.676], [3.127, 7.523, 19.564], [5.139, 0.996, 20.042], [10.163, 9.477, 18.086], [8.413, 10.473, 18.393], [5.164, 0.011, 18.193], [6.704, 10.302, 21.88], [8.456, 9.98, 23.691], [6.534, 2.494, 19.63], [3.204, 5.046, 21.881], [1.652, 9.355, 16.536], [6.681, 7.753, 19.434], [10.2, 10.302, 21.87], [4.957, 3.512, 18.921], [3.198, 2.325, 21.686], [10.481, 4.272, 18.644], [4.954, 0.917, 22.171], [10.204, 8.829, 23.259], [1.451, 0.914, 22.159], [10.192, 2.329, 21.68], [5.04, 6.354, 20.015], [1.499, 1.761, 16.6], [8.588, 6.373, 19.981], [8.452, 2.287, 23.643], [4.954, 6.165, 22.17], [8.441, 1.197, 20.067], [3.205, 8.828, 23.264], [6.714, 7.581, 21.685], [3.207, 7.574, 21.681], [3.206, 10.298, 21.873], [4.948, 4.726, 23.701], [5.118, 0.602, 16.166], [4.808, 8.775, 19.232], [1.453, 7.532, 23.629], [2.576, 5.308, 13.438], [9.055, 4.19, 14.056], [8.832, 5.327, 18.329], [8.463, 7.537, 23.642], [6.703, 5.053, 21.888], [2.785, 2.259, 14.205], [8.452, 0.921, 22.165], [1.453, 6.16, 22.163], [10.14, 1.837, 15.807], [4.946, 2.283, 23.647], [8.114, 3.688, 19.33], [4.959, 7.533, 23.64], [8.453, 4.731, 23.698], [10.202, 5.047, 21.877], [7.865, 8.396, 15.304], [6.709, 8.83, 23.269], [10.199, 3.577, 23.269], [1.454, 9.974, 23.684], [4.326, 6.102, 14.513], [8.713, 3.313, 15.791], [1.745, 3.631, 12.532], [1.18, 8.009, 14.45], [4.507, 4.449, 16.198], [10.407, 10.073, 11.956], [3.338, 0.882, 18.109], [8.413, 8.892, 19.774], [3.645, 2.285, 16.244], [1.569, 7.053, 12.497], [6.923, 10.4, 15.116], [10.042, 8.458, 16.066], [9.917, 6.96, 17.734], [6.12, 8.185, 11.835], [3.334, 6.353, 18.002], [3.362, 2.012, 19.8], [6.457, 6.402, 14.082], [9.038, 6.152, 14.72]]}, "structure_after_r2SCAN": {"cell_angstrom": [10.5, 10.5, 29.0], "elements": "Si O Si O O O O O O Si O O O O Si Si O Si O Si O O O O Si O Si Si O O Si O O Si Si Si O O O Si O Si O O O Si Si Si Si O O O O O O O O O O O Si Si O O Si O O Si O O O O O O O Hf Hf O O Hf O O O Hf O O Hf O Hf O O Hf O Hf O O Hf Hf O O Hf O O Hf O O O O Hf Hf Hf O O O O O Hf O Hf O O O O O O O O Hf Hf O O O Hf Hf Hf O O O O O O Hf Hf O Y O Y O O Li O O Y Y Y Y O O O Li O O", "tags": "000101000011010100011110011110011111011001010010000110010001110111100011112121111121212121212111112212112121222211122122222112111221221212221222111111111111111111", "positions_angstrom": [[9.522, 5.212, 6.521], [1.116, 10.161, 7.731], [8.882, 2.516, 6.514], [7.002, 9.756, 17.61], [2.77, 6.05, 5.688], [0.588, 0.575, 14.366], [8.828, 3.955, 5.737], [6.67, 3.954, 9.087], [2.35, 8.626, 5.806], [1.227, 9.735, 6.142], [4.175, 8.16, 15.369], [10.511, 5.244, 12.282], [7.623, 1.512, 6.247], [4.331, 8.338, 10.07], [9.323, 7.994, 6.461], [3.373, 4.469, 9.306], [2.025, 3.406, 5.426], [4.542, 7.228, 8.972], [2.175, 1.933, 7.477], [2.096, 0.971, 13.855], [8.584, 1.145, 10.777], [0.169, 1.34, 9.234], [4.158, 10.129, 11.761], [5.944, 7.46, 8.153], [6.15, 8.318, 6.773], [3.109, 10.286, 14.247], [7.645, 7.639, 11.529], [9.562, 8.073, 9.501], [2.688, 0.506, 9.778], [8.635, 5.38, 7.888], [1.447, 2.0, 6.019], [7.276, 0.745, 13.11], [6.232, 2.154, 11.015], [8.158, 7.372, 14.204], [9.535, 5.599, 11.052], [2.618, 10.392, 11.289], [1.71, 0.561, 5.299], [4.257, 3.122, 9.575], [1.646, 9.141, 11.573], [3.375, 7.465, 6.257], [9.518, 6.581, 5.678], [7.547, 1.797, 11.936], [7.717, 8.217, 6.353], [4.386, 5.746, 9.572], [3.365, 7.484, 7.882], [2.111, 4.739, 6.402], [2.83, 9.016, 15.255], [8.258, 4.146, 8.864], [6.875, 0.624, 7.413], [3.033, 4.495, 7.698], [9.944, 7.774, 7.967], [8.122, 3.176, 12.589], [1.921, 1.105, 12.176], [5.924, 9.937, 6.865], [8.842, 2.826, 8.112], [9.932, 9.577, 9.969], [4.935, 7.755, 5.802], [0.576, 4.932, 6.901], [10.242, 9.147, 5.772], [10.304, 6.912, 10.399], [9.253, 0.495, 9.444], [5.783, 2.654, 9.549], [5.98, 1.523, 8.405], [8.011, 8.004, 9.986], [4.649, 8.584, 11.626], [9.246, 4.325, 10.126], [8.621, 8.148, 12.736], [1.67, 0.915, 8.629], [10.326, 1.927, 6.142], [8.086, 10.448, 8.258], [2.198, 4.451, 10.386], [3.84, 7.575, 12.559], [1.938, 9.586, 19.282], [8.923, 0.578, 15.992], [1.654, 5.328, 23.504], [1.648, 0.789, 18.062], [8.659, 6.773, 21.974], [0.235, 3.234, 13.94], [6.994, 6.721, 17.795], [10.558, 8.478, 19.364], [6.99, 1.835, 17.879], [10.122, 2.013, 17.782], [6.902, 2.937, 21.498], [10.233, 3.195, 19.397], [1.647, 2.884, 23.442], [8.019, 6.025, 11.551], [3.402, 4.18, 23.081], [1.56, 7.12, 19.883], [6.904, 4.187, 23.085], [1.449, 1.965, 19.712], [5.157, 10.578, 23.501], [5.132, 5.79, 17.856], [10.401, 8.18, 21.484], [3.33, 8.07, 19.378], [5.344, 1.58, 19.871], [10.419, 10.04, 17.908], [8.603, 11.002, 18.205], [5.344, 0.568, 18.065], [6.907, 10.907, 21.688], [8.66, 10.585, 23.499], [6.765, 3.053, 19.447], [3.407, 5.651, 21.689], [2.135, 9.64, 16.581], [6.876, 8.284, 19.224], [10.403, 10.906, 21.677], [5.179, 4.112, 18.866], [3.402, 2.93, 21.493], [10.68, 4.806, 18.397], [5.157, 1.521, 21.979], [10.407, 9.434, 23.067], [1.654, 1.518, 21.966], [10.396, 2.934, 21.487], [5.246, 6.934, 19.817], [1.662, 2.051, 16.362], [8.792, 6.946, 19.782], [8.655, 2.892, 23.45], [5.157, 6.769, 21.978], [8.641, 1.767, 19.873], [3.408, 9.432, 23.071], [6.917, 8.185, 21.492], [3.41, 8.178, 21.488], [3.409, 10.903, 21.68], [5.151, 5.33, 23.509], [5.262, 0.998, 16.024], [4.999, 9.334, 19.059], [1.656, 8.137, 23.437], [2.726, 5.39, 13.413], [9.122, 4.351, 13.875], [9.044, 5.897, 18.125], [8.666, 8.141, 23.449], [6.906, 5.658, 21.695], [2.888, 2.386, 14.041], [8.655, 1.525, 21.972], [1.656, 6.764, 21.97], [10.252, 2.111, 15.665], [5.15, 2.887, 23.455], [8.326, 4.262, 19.128], [5.162, 8.138, 23.447], [8.656, 5.335, 23.506], [10.406, 5.652, 21.685], [8.254, 8.617, 15.214], [6.912, 9.435, 23.077], [10.402, 4.181, 23.077], [1.658, 10.578, 23.492], [4.57, 6.313, 14.36], [8.858, 3.6, 15.641], [1.871, 3.72, 12.456], [1.56, 8.161, 14.567], [4.693, 4.824, 16.087], [10.478, 10.138, 12.022], [3.554, 1.52, 17.969], [8.598, 9.452, 19.555], [3.806, 2.676, 16.027], [1.658, 7.137, 12.619], [6.996, 10.497, 15.117], [10.393, 9.01, 15.93], [10.151, 7.516, 17.572], [6.222, 8.298, 11.828], [3.517, 6.846, 17.848], [3.622, 2.714, 19.609], [6.741, 6.636, 14.054], [9.32, 6.298, 14.549]]}, "run_times": ["melt and quench of 2 cells with the learned potential PET-MAD, 64 runs (162 atoms): 1,920 to 5,790 s each on 4 vCPUs (AMD EPYC, Intel Xeon).", "r²SCAN relaxation, 128 runs (162 atoms): 92 to 1,271 s each on 16 vCPUs (AMD EPYC, Intel Xeon).", "HSE06 single point, 4 runs (162 atoms): 438 to 804 s each on 16 vCPUs (AMD EPYC, Intel Xeon)."]}